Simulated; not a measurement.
{"formula": "La6Mg23As", "space_group": "Fm-3m", "property": "electron–phonon coupling and superconductivity", "method": {"name": "Harmonic phonons and their coupling to the electrons by linear response in r²SCAN, without spin–orbit coupling, and then the isotropic Eliashberg equations, with an assumed μ* of 0.13, the conventional value (arXiv:cond-mat/9604124), which we take at the phonons' root mean square energy", "program": "dft", "known_error": "In our tests on 39 superconductors it gave 0.3 to 5.5 times the measured transition temperature, and typically 1.3 times, on 20 its λ was typically 1.5 times the value inferred from experiment, and a few metals that hardly superconduct, or don't, got transitions of up to 12 K."}, "notes": ["The mesh of phonons stands for a supercell 15 Å wide. The electrons' smearing of 0.4 eV, with which the phonons were calculated, can hide a weak charge-density wave. For the sums over the Fermi surface, the phonons and their coupling were interpolated onto a much denser mesh.", "Our own script gets the gap at 0 K, which is Δ and not 2Δ, from the isotropic transition by Mitrović's fit, the coherence length from that gap, and the penetration depth from λ and the plasma energy, as means over directions for a crystal without defects."], "caution": "Some of these results are doubtful; see the notes after them.", "values": {"electron_phonon_coupling_lambda": 0.44, "lambda_by_the_element_that_moves": {"La": 0.19, "Mg": 0.22, "As": 0.02}, "three_lowest_branches_share_of_lambda_percent": 25, "most_strongly_coupled_share_of_the_zone_that_gives_half_of_lambda_percent": 48, "superconducting_temperature_K": 0.4, "superconducting_temperature_at_other_mu_star_K": {"0.10": 0.81, "0.16": 0.16}, "superconducting_temperature_anisotropic_K": 0.4, "superconducting_temperature_by_mcmillans_formula_K": 0.5, "superconducting_temperature_by_allen_and_dynes_formula_K": 0.51, "superconducting_gap_meV": 0.06, "london_penetration_depth_nm": 110, "coherence_length_nm": 580, "sommerfeld_coefficient_with_phonon_enhancement_mJ_per_K2_per_mol_of_formula_units": 81, "states_of_both_spins_at_fermi_level_per_eV_per_atom": 0.8, "plasma_energy_eV": 2.1, "root_mean_square_fermi_speed_1e6_m_per_s": 0.24, "coupling_weighted_logarithmic_mean_phonon_energy_meV": 12, "coupling_weighted_root_mean_square_phonon_energy_meV": 17, "lambda_times_mean_square_phonon_energy_meV2": 130, "phonon_energy_below_which_half_of_lambda_lies_meV": 10, "highest_phonon_energy_meV": 37}, "structure": {"cell": {"a": 14.652}, "sites": [["La", "24e", 0.2935, 0, 0], ["Mg", "4a", 0, 0, 0], ["Mg", "24d", 0, 0.25, 0.25], ["Mg", "32f", 0.1226, 0.1226, 0.1226], ["Mg", "32f", 0.3272, 0.3272, 0.3272], ["As", "4b", 0.5, 0.5, 0.5]], "relaxed_in": "r²SCAN", "starting_structure": "a guess, made by putting other elements into another crystal's structure, and relaxing or resizing it with learned potentials"}, "ground_state": {"method": "r²SCAN", "program": "dft", "energy_above_hull_meV_per_atom": 0, "magnetic_order": "none"}, "notes_on_the_results": {"notes": ["The density of states is averaged over much less than 0.1 eV, and a mean over that range differs from it.", "The anisotropic transition temperature is from equations that let the gap vary over the Fermi surface, and follow the density of states away from the Fermi level. At a quarter of that temperature, the middle 90% of the states at the Fermi level have gaps of 0.051 to 0.067 meV, a spread of 28% of their mean. With a transition under 1 K, that spread is unsure, and isn't among the values.", "With an eighth of the points on the mesh for the Fermi surface, λ comes out 13% lower, and the transition 0.3 K lower. That is usually mostly the coarser mesh's own error, and no error bar. The full mesh's density of states is within 3% of the converged one. The phonons' own mesh wasn't refined. At q = (0.5, 0.5, 0.5) in the reciprocal axes of the cell that is given, where a distortion would double the primitive cell, the phonons are merely interpolated, so an instability there could be missed.", "The Fermi level lies on a narrow peak, where the density of states is 40% above its mean over about 0.2 eV either way. The smeared phonons don't feel that peak, and scattering would wash it out, so λ may be too high."]}, "run_times": {"this_property": ["r²SCAN single point (30 atoms, 16 k-points): 16 s on 4 vCPUs (Intel Xeon).", "r²SCAN single point (30 atoms, 5×5×5 k-mesh): 8 s on 16 vCPUs (Intel Xeon).", "r²SCAN relaxation (30 atoms, 4×4×4 k-mesh, 2 steps): 12 s on 16 vCPUs (Intel Xeon).", "r²SCAN DFPT electron–phonon coupling with its ground state, Boltzmann resistivity and Eliashberg equations (30 atoms, 32 k-points, 4-point q-mesh, 864-point fine k- and q-mesh): 18 h on 60 vCPUs (Intel Xeon).", "Together these used 1078 vCPU-hours."]}}